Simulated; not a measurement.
{"formula": "CdCr2Se4", "space_group": "Fd-3m", "property": "the gap and the moments in a hybrid functional", "method": {"name": "a hybrid functional, starting from the crystal as relaxed in r²SCAN", "program": "dft", "settings": {"hybrid": "B3LYP"}, "run_in": "B3LYP", "as_run": ["The DFT code calculated the crystal as relaxed in r²SCAN, with no atom moved and in its magnetic order, in B3LYP, which has 20% exact exchange at every range, with parameters fitted to molecules."], "in_general": "Bands and any moments are made self-consistent in the hybrid from the ground state's magnetic order, with atoms held and without spin–orbit coupling. The less a crystal screens, the more exact exchange it needs. In our tests against 125 nonmagnetic solids' measured gaps, HSE06 was mostly nearer where PBE0 gave under 5 eV, which averaged 0.5 too wide. PBE0 was nearer above. Beyond 6.5 eV both fell short. The DFT code gives the levels and the moments, and our own scripts find the band edges among them."}, "notes": ["The DFT code calculated the crystal as relaxed in r²SCAN, with no atom moved and in its magnetic order, in B3LYP, which has 20% exact exchange at every range, with parameters fitted to molecules."], "values": {"band_gap_by_B3LYP_in_eV": 1.71}, "structure": {"origin_choice": 2, "cell": {"a": 10.81}, "sites": [["Cd", "8a", 0.125, 0.125, 0.125], ["Cr", "16d", 0.5, 0.5, 0.5], ["Se", "32e", 0.2646, 0.2646, 0.2646]], "relaxed_in": "r²SCAN", "starting_structure": "a measured one from the Crystallography Open Database"}, "notes_on_the_results": {"notes": ["Band gap (B3LYP): 1.71 eV, indirect, from Γ to a point near k = (0.86, 0, 0). Both edges belong to the majority spin. The least direct gap within one spin is 1.87 eV, at Γ. r²SCAN's own gap is 0.88 eV, and its least direct gap within one spin is 1.08 eV. Here k is in the reciprocal axes of the conventional cell.", "Moments in B3LYP: Cr 2.98 (2.96 before) μB, with a net moment of 6.00 μB per formula unit."]}, "run_times": {"this_calculation": ["B3LYP single point (14 atoms, 3×3×3 k-mesh, spin-polarised): 1.7 min on 16 vCPUs (Intel Xeon).", "B3LYP single point with band energies (14 atoms, 3×3×3 k-mesh, bands at 4 k-points, spin-polarised): 2.5 min on 16 vCPUs (Intel Xeon).", "Together these used 67 vCPU-minutes."]}}